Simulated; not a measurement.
{"series": "Single H atoms in oxygen vacancies in amorphous oxides with Sn:Zn = 1:2 and no In", "what_changes": "the added cation, which is a seventh of all, with the O that keeps every cation fully oxidised, and the cells' size and rate of cooling where the members' names differ in them. Size alone can do as much as a cation, since In-rich cells of 60 metal atoms quenched 2 to 3% denser than those of 72. Films of In, Ga and Zn alone, but for In₂O₃ in its smaller cells, were quenched by another version of the learned potential", "about": "These values are gathered from the members' own records, and the series may have further members that aren't given here. A pair of members is compared in the methods that have both. The methods disagree on it if two put it in opposite orders, each by more than any stated margin, and it's otherwise too close to tell if one is within that margin. Signs are counted likewise. A percentage is null where the mean size is within the margin. Agreement between methods doesn't show that they're right.", "quantities": [{"quantity": "the share of sites that aren't at charge +1 with the Fermi level at the conduction edge, before any hop, in %", "methods_and_checks": ["Plane-wave PAW DFT, in periodic amorphous cells of 52 to 72 metal atoms that a learned potential quenched and r²SCAN relaxed. r²SCAN found the structures, and the hybrids are single points there. DD-PBE0 has 1/ε∞ of exact exchange, and HISS is a double range-separated hybrid. \"HSE06, relaxed\" is no single point, but has each structure converged again in HSE06. At each charge DFT relaxed starting structures about the site, and for a full shell that stayed there a learned potential proposed more. The lowest form at the site was taken, which needn't be the lowest in the cell. Where hops were searched, it then settled, step by step, into any lower minimum that it reaches with its electrons kept, either over less than 0.2 eV or, if that minimum is no hop away, by a way no higher than its lowest hop. Values are for the settled form unless they say otherwise. Only forms with the H on metal were searched, and a hydroxyl beside trapped electrons may lie lower, as one did by 1.1 eV in r²SCAN in a cell of amorphous SnO₂. Further electrons count as the defect's if a metal within 4.2 Å of the H has a good share of them, so their trap may be a new bond beside it. Some starts at −1 moved metals, an O or the H by 1 to 3 Å to make room for one, and how fast such a form arises is unknown. The learned potential followed up only the first round of those starts, and only where that gave a new or lower form. A formation energy has the Fermi level at the conduction edge, counts O from ½O₂ and H from ½H₂ at rest, and has Kumagai and Oba's correction for a charge's images. A level (q/q′) is the Fermi level at which those charges tie. Levels are counted from the same method's conduction edge in the perfect cell, with its atoms at rest, so a negative one is in the gap and a positive one in the band. A site that traps nothing in r²SCAN counts as a donor in the hybrids too, in which no search was made. A random sample of defects was repeated, across some tens of amorphous oxides of In or Sn with various other cations. From each method's conduction edge, 136 levels lay on average 0.53 eV higher in r²SCAN than in the RPA with G₀W₀'s edge, and 0.38 higher in HSE06 (20 and 14% of G₀W₀'s gap). DD-PBE0's and HISS's differed from the RPA's by 2 and 4% of it (root mean squares), though their gaps are 19 and 23% wider. None of those was a one-electron level, or that of a hydroxyl's own search. Shallow forms may ionise in a larger cell. Nothing that this method gives for defects in this film has been checked against measurements. Against six measured amorphous oxides with Sn or Mg, HSE06's gaps were on average 31% too narrow, and HISS's and DD-PBE0's 12 and 15% off (root mean squares). What follows is of the same method in oxides of In, Ga and Zn alone. We found no measured thermodynamic level or formation energy of this defect in an amorphous film, so those and their trends with composition are unchecked. In crystalline ZnO, r²SCAN makes H on an O site a shallow donor, as is observed. Five of hydrogen's harmonic wavenumbers in crystalline ZnO and In₂O₃ were 5.3% from measured ones in r²SCAN (root mean square, with the stretches' anharmonicity taken out), which just misses our bar of 5%. This defect's two were 8% low and 5% high. HSE06's gap of amorphous InGaZnO₄ is 21% under measured ones, and DD-PBE0's and HISS's are 8 to 9% over."], "members": [{"member": "Sn:Zn = 1:2, in cells of 154 atoms, cooled at 30 K/ps", "note": "Of 12 sites.", "r²SCAN": 0.0, "HSE06": 8.0, "DD-PBE0": 33.0, "HISS": 33.0}, {"member": "Al:Sn:Zn = 1:2:4, in cells of 165 atoms, cooled at 30 K/ps", "note": "Of 6 sites.", "r²SCAN": 0.0, "HSE06": 17.0, "DD-PBE0": 33.0, "HISS": 33.0}, {"member": "Ga:Sn:Zn = 1:2:4, in cells of 165 atoms, cooled at 30 K/ps", "note": "Of 6 sites.", "r²SCAN": 0.0, "HSE06": 0.0, "DD-PBE0": 67.0, "HISS": 67.0}], "agreement": {"margin": 29.0, "all methods": {"on_each_member's_sign": {"agree": 0, "disagree": 0, "too_close_to_tell": 3}, "on_each_pair's_order": {"agree": 0, "disagree": 0, "too_close_to_tell": 3}}, "HSE06 against r²SCAN": {"on_each_member's_sign": {"agree": 0, "disagree": 0, "too_close_to_tell": 3}, "on_each_pair's_order": {"agree": 0, "disagree": 0, "too_close_to_tell": 3}, "mean_difference": 8.33, "mean_absolute_difference_as_percent_of_the_mean_size": null, "mean_absolute_difference_in_changes_between_members_as_percent_of_their_mean_size": null}, "DD-PBE0 against r²SCAN": {"on_each_member's_sign": {"agree": 0, "disagree": 0, "too_close_to_tell": 3}, "on_each_pair's_order": {"agree": 0, "disagree": 0, "too_close_to_tell": 3}, "mean_difference": 44.3, "mean_absolute_difference_as_percent_of_the_mean_size": null, "mean_absolute_difference_in_changes_between_members_as_percent_of_their_mean_size": null}, "HISS against r²SCAN": {"on_each_member's_sign": {"agree": 0, "disagree": 0, "too_close_to_tell": 3}, "on_each_pair's_order": {"agree": 0, "disagree": 0, "too_close_to_tell": 3}, "mean_difference": 44.3, "mean_absolute_difference_as_percent_of_the_mean_size": null, "mean_absolute_difference_in_changes_between_members_as_percent_of_their_mean_size": null}}}, {"quantity": "the mean over sites of the level (+1/−1) from the conduction edge, in eV", "methods_and_checks": ["Plane-wave PAW DFT, in periodic amorphous cells of 52 to 72 metal atoms that a learned potential quenched and r²SCAN relaxed. r²SCAN found the structures, and the hybrids are single points there. DD-PBE0 has 1/ε∞ of exact exchange, and HISS is a double range-separated hybrid. \"HSE06, relaxed\" is no single point, but has each structure converged again in HSE06. At each charge DFT relaxed starting structures about the site, and for a full shell that stayed there a learned potential proposed more. The lowest form at the site was taken, which needn't be the lowest in the cell. Where hops were searched, it then settled, step by step, into any lower minimum that it reaches with its electrons kept, either over less than 0.2 eV or, if that minimum is no hop away, by a way no higher than its lowest hop. Values are for the settled form unless they say otherwise. Only forms with the H on metal were searched, and a hydroxyl beside trapped electrons may lie lower, as one did by 1.1 eV in r²SCAN in a cell of amorphous SnO₂. Further electrons count as the defect's if a metal within 4.2 Å of the H has a good share of them, so their trap may be a new bond beside it. Some starts at −1 moved metals, an O or the H by 1 to 3 Å to make room for one, and how fast such a form arises is unknown. The learned potential followed up only the first round of those starts, and only where that gave a new or lower form. A formation energy has the Fermi level at the conduction edge, counts O from ½O₂ and H from ½H₂ at rest, and has Kumagai and Oba's correction for a charge's images. A level (q/q′) is the Fermi level at which those charges tie. Levels are counted from the same method's conduction edge in the perfect cell, with its atoms at rest, so a negative one is in the gap and a positive one in the band. A site that has no such form, as one that traps nothing, has no value. Two sites of a cell that give the same values, as where they lead to one form, count once. The methods share their sites, so they can agree on a difference that is only the sites' scatter, and the margin is only about one standard error of a difference. A random sample of defects was repeated, across some tens of amorphous oxides of In or Sn with various other cations. From each method's conduction edge, 136 levels lay on average 0.53 eV higher in r²SCAN than in the RPA with G₀W₀'s edge, and 0.38 higher in HSE06 (20 and 14% of G₀W₀'s gap). DD-PBE0's and HISS's differed from the RPA's by 2 and 4% of it (root mean squares), though their gaps are 19 and 23% wider. None of those was a one-electron level, or that of a hydroxyl's own search. Shallow forms may ionise in a larger cell. Nothing that this method gives for defects in this film has been checked against measurements. Against six measured amorphous oxides with Sn or Mg, HSE06's gaps were on average 31% too narrow, and HISS's and DD-PBE0's 12 and 15% off (root mean squares). What follows is of the same method in oxides of In, Ga and Zn alone. We found no measured thermodynamic level or formation energy of this defect in an amorphous film, so those and their trends with composition are unchecked. In crystalline ZnO, r²SCAN makes H on an O site a shallow donor, as is observed. Five of hydrogen's harmonic wavenumbers in crystalline ZnO and In₂O₃ were 5.3% from measured ones in r²SCAN (root mean square, with the stretches' anharmonicity taken out), which just misses our bar of 5%. This defect's two were 8% low and 5% high. HSE06's gap of amorphous InGaZnO₄ is 21% under measured ones, and DD-PBE0's and HISS's are 8 to 9% over."], "members": [{"member": "Sn:Zn = 1:2, in cells of 154 atoms, cooled at 30 K/ps", "note": "Over 11 of 12 sites, with a standard error of about 0.08. At 3 of those 11 sites it rests on a form that is shallow in r²SCAN, with a filled level over the conduction edge or within 0.3 eV of it, and half or more of such forms ionised in a larger cell of an In–Ga–Zn oxide.", "r²SCAN": 0.65, "HSE06": 0.44, "DD-PBE0": 0.06, "HISS": 0.12, "HSE06, relaxed": 0.39}, {"member": "Al:Sn:Zn = 1:2:4, in cells of 165 atoms, cooled at 30 K/ps", "note": "Over 6 of 6 sites, with a standard error of about 0.14. At 1 of the film's sites the form at charge −1 lies over 1 eV above another trap that its search found, and such sites raise the mean. At 2 of those 6 sites it rests on a form that is shallow in r²SCAN, with a filled level over the conduction edge or within 0.3 eV of it, and half or more of such forms ionised in a larger cell of an In–Ga–Zn oxide.", "r²SCAN": 0.63, "HSE06": 0.41, "DD-PBE0": -0.03, "HISS": 0.09, "HSE06, relaxed": 0.35}, {"member": "Ga:Sn:Zn = 1:2:4, in cells of 165 atoms, cooled at 30 K/ps", "note": "Over 6 of 6 sites, with a standard error of about 0.10. At 1 of the film's sites the form at charge −1 lies over 1 eV above another trap that its search found, and such sites raise the mean. At 1 of those 6 sites it rests on a form that is shallow in r²SCAN, with a filled level over the conduction edge or within 0.3 eV of it, and half or more of such forms ionised in a larger cell of an In–Ga–Zn oxide.", "r²SCAN": 0.55, "HSE06": 0.34, "DD-PBE0": -0.06, "HISS": 0.01, "HSE06, relaxed": 0.29}], "agreement": {"margin": 0.19, "all methods": {"on_each_member's_sign": {"agree": 0, "disagree": 0, "too_close_to_tell": 3}, "on_each_pair's_order": {"agree": 0, "disagree": 0, "too_close_to_tell": 3}}, "HSE06 against r²SCAN": {"on_each_member's_sign": {"agree": 3, "disagree": 0}, "on_each_pair's_order": {"agree": 0, "disagree": 0, "too_close_to_tell": 3}, "mean_difference": -0.213, "mean_absolute_difference_as_percent_of_the_mean_size": 35.0, "mean_absolute_difference_in_changes_between_members_as_percent_of_their_mean_size": null}, "DD-PBE0 against r²SCAN": {"on_each_member's_sign": {"agree": 0, "disagree": 0, "too_close_to_tell": 3}, "on_each_pair's_order": {"agree": 0, "disagree": 0, "too_close_to_tell": 3}, "mean_difference": -0.62, "mean_absolute_difference_as_percent_of_the_mean_size": 101.6, "mean_absolute_difference_in_changes_between_members_as_percent_of_their_mean_size": null}, "HISS against r²SCAN": {"on_each_member's_sign": {"agree": 0, "disagree": 0, "too_close_to_tell": 3}, "on_each_pair's_order": {"agree": 0, "disagree": 0, "too_close_to_tell": 3}, "mean_difference": -0.537, "mean_absolute_difference_as_percent_of_the_mean_size": 88.0, "mean_absolute_difference_in_changes_between_members_as_percent_of_their_mean_size": null}, "HSE06, relaxed against r²SCAN": {"on_each_member's_sign": {"agree": 3, "disagree": 0}, "on_each_pair's_order": {"agree": 0, "disagree": 0, "too_close_to_tell": 3}, "mean_difference": -0.267, "mean_absolute_difference_as_percent_of_the_mean_size": 43.7, "mean_absolute_difference_in_changes_between_members_as_percent_of_their_mean_size": null}}}, {"quantity": "the mean over sites of the level (+1/−1) from the conduction edge once each charge has made the most downhill of its lowest few hops, if any, in eV", "methods_and_checks": ["Plane-wave PAW DFT, in periodic amorphous cells of 52 to 72 metal atoms that a learned potential quenched and r²SCAN relaxed. r²SCAN found the structures, and the hybrids are single points there. DD-PBE0 has 1/ε∞ of exact exchange, and HISS is a double range-separated hybrid. \"HSE06, relaxed\" is no single point, but has each structure converged again in HSE06. At each charge DFT relaxed starting structures about the site, and for a full shell that stayed there a learned potential proposed more. The lowest form at the site was taken, which needn't be the lowest in the cell. Where hops were searched, it then settled, step by step, into any lower minimum that it reaches with its electrons kept, either over less than 0.2 eV or, if that minimum is no hop away, by a way no higher than its lowest hop. Values are for the settled form unless they say otherwise. Only forms with the H on metal were searched, and a hydroxyl beside trapped electrons may lie lower, as one did by 1.1 eV in r²SCAN in a cell of amorphous SnO₂. Further electrons count as the defect's if a metal within 4.2 Å of the H has a good share of them, so their trap may be a new bond beside it. Some starts at −1 moved metals, an O or the H by 1 to 3 Å to make room for one, and how fast such a form arises is unknown. The learned potential followed up only the first round of those starts, and only where that gave a new or lower form. A formation energy has the Fermi level at the conduction edge, counts O from ½O₂ and H from ½H₂ at rest, and has Kumagai and Oba's correction for a charge's images. A level (q/q′) is the Fermi level at which those charges tie. Levels are counted from the same method's conduction edge in the perfect cell, with its atoms at rest, so a negative one is in the gap and a positive one in the band. A site that has no such form, as one that traps nothing, has no value. Two sites of a cell that give the same values, as where they lead to one form, count once. The methods share their sites, so they can agree on a difference that is only the sites' scatter, and the margin is only about one standard error of a difference. A random sample of defects was repeated, across some tens of amorphous oxides of In or Sn with various other cations. From each method's conduction edge, 136 levels lay on average 0.53 eV higher in r²SCAN than in the RPA with G₀W₀'s edge, and 0.38 higher in HSE06 (20 and 14% of G₀W₀'s gap). DD-PBE0's and HISS's differed from the RPA's by 2 and 4% of it (root mean squares), though their gaps are 19 and 23% wider. None of those was a one-electron level, or that of a hydroxyl's own search. Shallow forms may ionise in a larger cell. Nothing that this method gives for defects in this film has been checked against measurements. Against six measured amorphous oxides with Sn or Mg, HSE06's gaps were on average 31% too narrow, and HISS's and DD-PBE0's 12 and 15% off (root mean squares). What follows is of the same method in oxides of In, Ga and Zn alone. We found no measured thermodynamic level or formation energy of this defect in an amorphous film, so those and their trends with composition are unchecked. In crystalline ZnO, r²SCAN makes H on an O site a shallow donor, as is observed. Five of hydrogen's harmonic wavenumbers in crystalline ZnO and In₂O₃ were 5.3% from measured ones in r²SCAN (root mean square, with the stretches' anharmonicity taken out), which just misses our bar of 5%. This defect's two were 8% low and 5% high. HSE06's gap of amorphous InGaZnO₄ is 21% under measured ones, and DD-PBE0's and HISS's are 8 to 9% over."], "members": [{"member": "Sn:Zn = 1:2, in cells of 154 atoms, cooled at 30 K/ps", "note": "Over 11 of 12 sites, with a standard error of about 0.08. At 3 of those 11 sites it rests on a form that is shallow in r²SCAN, with a filled level over the conduction edge or within 0.3 eV of it, and half or more of such forms ionised in a larger cell of an In–Ga–Zn oxide.", "r²SCAN": 0.76, "HSE06": 0.56, "DD-PBE0": 0.18, "HISS": 0.2, "HSE06, relaxed": 0.51}, {"member": "Al:Sn:Zn = 1:2:4, in cells of 165 atoms, cooled at 30 K/ps", "note": "Over 6 of 6 sites, with a standard error of about 0.13. At 1 of the film's sites the form at charge −1 lies over 1 eV above another trap that its search found, and such sites raise the mean. At 2 of those 6 sites it rests on a form that is shallow in r²SCAN, with a filled level over the conduction edge or within 0.3 eV of it, and half or more of such forms ionised in a larger cell of an In–Ga–Zn oxide.", "r²SCAN": 0.65, "HSE06": 0.44, "DD-PBE0": -0.01, "HISS": 0.1, "HSE06, relaxed": 0.39}, {"member": "Ga:Sn:Zn = 1:2:4, in cells of 165 atoms, cooled at 30 K/ps", "note": "Over 6 of 6 sites, with a standard error of about 0.12. At 1 of the film's sites the form at charge −1 lies over 1 eV above another trap that its search found, and such sites raise the mean. At 1 of those 6 sites it rests on a form that is shallow in r²SCAN, with a filled level over the conduction edge or within 0.3 eV of it, and half or more of such forms ionised in a larger cell of an In–Ga–Zn oxide.", "r²SCAN": 0.71, "HSE06": 0.49, "DD-PBE0": 0.09, "HISS": 0.15, "HSE06, relaxed": 0.44}], "agreement": {"margin": 0.19, "all methods": {"on_each_member's_sign": {"agree": 0, "disagree": 0, "too_close_to_tell": 3}, "on_each_pair's_order": {"agree": 0, "disagree": 0, "too_close_to_tell": 3}}, "HSE06 against r²SCAN": {"on_each_member's_sign": {"agree": 3, "disagree": 0}, "on_each_pair's_order": {"agree": 0, "disagree": 0, "too_close_to_tell": 3}, "mean_difference": -0.21, "mean_absolute_difference_as_percent_of_the_mean_size": 29.7, "mean_absolute_difference_in_changes_between_members_as_percent_of_their_mean_size": null}, "DD-PBE0 against r²SCAN": {"on_each_member's_sign": {"agree": 0, "disagree": 0, "too_close_to_tell": 3}, "on_each_pair's_order": {"agree": 0, "disagree": 0, "too_close_to_tell": 3}, "mean_difference": -0.62, "mean_absolute_difference_as_percent_of_the_mean_size": 87.7, "mean_absolute_difference_in_changes_between_members_as_percent_of_their_mean_size": null}, "HISS against r²SCAN": {"on_each_member's_sign": {"agree": 1, "disagree": 0, "too_close_to_tell": 2}, "on_each_pair's_order": {"agree": 0, "disagree": 0, "too_close_to_tell": 3}, "mean_difference": -0.557, "mean_absolute_difference_as_percent_of_the_mean_size": 78.8, "mean_absolute_difference_in_changes_between_members_as_percent_of_their_mean_size": null}, "HSE06, relaxed against r²SCAN": {"on_each_member's_sign": {"agree": 3, "disagree": 0}, "on_each_pair's_order": {"agree": 0, "disagree": 0, "too_close_to_tell": 3}, "mean_difference": -0.26, "mean_absolute_difference_as_percent_of_the_mean_size": 36.8, "mean_absolute_difference_in_changes_between_members_as_percent_of_their_mean_size": null}}}, {"quantity": "the mean over sites of the formation energy at charge +1, in eV", "methods_and_checks": ["Plane-wave PAW DFT, in periodic amorphous cells of 52 to 72 metal atoms that a learned potential quenched and r²SCAN relaxed. r²SCAN found the structures, and the hybrids are single points there. DD-PBE0 has 1/ε∞ of exact exchange, and HISS is a double range-separated hybrid. \"HSE06, relaxed\" is no single point, but has each structure converged again in HSE06. At each charge DFT relaxed starting structures about the site, and for a full shell that stayed there a learned potential proposed more. The lowest form at the site was taken, which needn't be the lowest in the cell. Where hops were searched, it then settled, step by step, into any lower minimum that it reaches with its electrons kept, either over less than 0.2 eV or, if that minimum is no hop away, by a way no higher than its lowest hop. Values are for the settled form unless they say otherwise. Only forms with the H on metal were searched, and a hydroxyl beside trapped electrons may lie lower, as one did by 1.1 eV in r²SCAN in a cell of amorphous SnO₂. Further electrons count as the defect's if a metal within 4.2 Å of the H has a good share of them, so their trap may be a new bond beside it. Some starts at −1 moved metals, an O or the H by 1 to 3 Å to make room for one, and how fast such a form arises is unknown. The learned potential followed up only the first round of those starts, and only where that gave a new or lower form. A formation energy has the Fermi level at the conduction edge, counts O from ½O₂ and H from ½H₂ at rest, and has Kumagai and Oba's correction for a charge's images. A level (q/q′) is the Fermi level at which those charges tie. Levels are counted from the same method's conduction edge in the perfect cell, with its atoms at rest, so a negative one is in the gap and a positive one in the band. A site that has no such form, as one that traps nothing, has no value. Two sites of a cell that give the same values, as where they lead to one form, count once. The methods share their sites, so they can agree on a difference that is only the sites' scatter, and the margin is only about one standard error of a difference. A random sample of defects was repeated, across some tens of amorphous oxides of In or Sn with various other cations. From each method's conduction edge, 136 levels lay on average 0.53 eV higher in r²SCAN than in the RPA with G₀W₀'s edge, and 0.38 higher in HSE06 (20 and 14% of G₀W₀'s gap). DD-PBE0's and HISS's differed from the RPA's by 2 and 4% of it (root mean squares), though their gaps are 19 and 23% wider. None of those was a one-electron level, or that of a hydroxyl's own search. Shallow forms may ionise in a larger cell. Nothing that this method gives for defects in this film has been checked against measurements. Against six measured amorphous oxides with Sn or Mg, HSE06's gaps were on average 31% too narrow, and HISS's and DD-PBE0's 12 and 15% off (root mean squares). What follows is of the same method in oxides of In, Ga and Zn alone. We found no measured thermodynamic level or formation energy of this defect in an amorphous film, so those and their trends with composition are unchecked. In crystalline ZnO, r²SCAN makes H on an O site a shallow donor, as is observed. Five of hydrogen's harmonic wavenumbers in crystalline ZnO and In₂O₃ were 5.3% from measured ones in r²SCAN (root mean square, with the stretches' anharmonicity taken out), which just misses our bar of 5%. This defect's two were 8% low and 5% high. HSE06's gap of amorphous InGaZnO₄ is 21% under measured ones, and DD-PBE0's and HISS's are 8 to 9% over."], "members": [{"member": "Sn:Zn = 1:2, in cells of 154 atoms, cooled at 30 K/ps", "note": "Over 12 of 12 sites, with a standard error of about 0.08.", "r²SCAN": 3.11, "HSE06": 3.17, "DD-PBE0": 3.58, "HISS": 3.81, "HSE06, relaxed": 3.21}, {"member": "Al:Sn:Zn = 1:2:4, in cells of 165 atoms, cooled at 30 K/ps", "note": "Over 6 of 6 sites, with a standard error of about 0.08.", "r²SCAN": 2.9, "HSE06": 2.95, "DD-PBE0": 3.43, "HISS": 3.55, "HSE06, relaxed": 2.99}, {"member": "Ga:Sn:Zn = 1:2:4, in cells of 165 atoms, cooled at 30 K/ps", "note": "Over 6 of 6 sites, with a standard error of about 0.17.", "r²SCAN": 3.18, "HSE06": 3.19, "DD-PBE0": 3.6, "HISS": 3.71, "HSE06, relaxed": 3.24}], "agreement": {"margin": 0.24, "all methods": {"on_each_member's_sign": {"agree": 3, "disagree": 0}, "on_each_pair's_order": {"agree": 0, "disagree": 0, "too_close_to_tell": 3}}, "HSE06 against r²SCAN": {"on_each_member's_sign": {"agree": 3, "disagree": 0}, "on_each_pair's_order": {"agree": 0, "disagree": 0, "too_close_to_tell": 3}, "mean_difference": 0.04, "mean_absolute_difference_as_percent_of_the_mean_size": 1.3, "mean_absolute_difference_in_changes_between_members_as_percent_of_their_mean_size": null}, "DD-PBE0 against r²SCAN": {"on_each_member's_sign": {"agree": 3, "disagree": 0}, "on_each_pair's_order": {"agree": 0, "disagree": 0, "too_close_to_tell": 3}, "mean_difference": 0.473, "mean_absolute_difference_as_percent_of_the_mean_size": 15.5, "mean_absolute_difference_in_changes_between_members_as_percent_of_their_mean_size": null}, "HISS against r²SCAN": {"on_each_member's_sign": {"agree": 3, "disagree": 0}, "on_each_pair's_order": {"agree": 0, "disagree": 0, "too_close_to_tell": 3}, "mean_difference": 0.627, "mean_absolute_difference_as_percent_of_the_mean_size": 20.5, "mean_absolute_difference_in_changes_between_members_as_percent_of_their_mean_size": null}, "HSE06, relaxed against r²SCAN": {"on_each_member's_sign": {"agree": 3, "disagree": 0}, "on_each_pair's_order": {"agree": 1, "disagree": 0, "too_close_to_tell": 2}, "mean_difference": 0.0833, "mean_absolute_difference_as_percent_of_the_mean_size": 2.7, "mean_absolute_difference_in_changes_between_members_as_percent_of_their_mean_size": null}}}, {"quantity": "the mean over sites of the formation energy at charge −1, in eV", "methods_and_checks": ["Plane-wave PAW DFT, in periodic amorphous cells of 52 to 72 metal atoms that a learned potential quenched and r²SCAN relaxed. r²SCAN found the structures, and the hybrids are single points there. DD-PBE0 has 1/ε∞ of exact exchange, and HISS is a double range-separated hybrid. \"HSE06, relaxed\" is no single point, but has each structure converged again in HSE06. At each charge DFT relaxed starting structures about the site, and for a full shell that stayed there a learned potential proposed more. The lowest form at the site was taken, which needn't be the lowest in the cell. Where hops were searched, it then settled, step by step, into any lower minimum that it reaches with its electrons kept, either over less than 0.2 eV or, if that minimum is no hop away, by a way no higher than its lowest hop. Values are for the settled form unless they say otherwise. Only forms with the H on metal were searched, and a hydroxyl beside trapped electrons may lie lower, as one did by 1.1 eV in r²SCAN in a cell of amorphous SnO₂. Further electrons count as the defect's if a metal within 4.2 Å of the H has a good share of them, so their trap may be a new bond beside it. Some starts at −1 moved metals, an O or the H by 1 to 3 Å to make room for one, and how fast such a form arises is unknown. The learned potential followed up only the first round of those starts, and only where that gave a new or lower form. A formation energy has the Fermi level at the conduction edge, counts O from ½O₂ and H from ½H₂ at rest, and has Kumagai and Oba's correction for a charge's images. A level (q/q′) is the Fermi level at which those charges tie. Levels are counted from the same method's conduction edge in the perfect cell, with its atoms at rest, so a negative one is in the gap and a positive one in the band. A site that has no such form, as one that traps nothing, has no value. Two sites of a cell that give the same values, as where they lead to one form, count once. The methods share their sites, so they can agree on a difference that is only the sites' scatter, and the margin is only about one standard error of a difference. A random sample of defects was repeated, across some tens of amorphous oxides of In or Sn with various other cations. From each method's conduction edge, 136 levels lay on average 0.53 eV higher in r²SCAN than in the RPA with G₀W₀'s edge, and 0.38 higher in HSE06 (20 and 14% of G₀W₀'s gap). DD-PBE0's and HISS's differed from the RPA's by 2 and 4% of it (root mean squares), though their gaps are 19 and 23% wider. None of those was a one-electron level, or that of a hydroxyl's own search. Shallow forms may ionise in a larger cell. Nothing that this method gives for defects in this film has been checked against measurements. Against six measured amorphous oxides with Sn or Mg, HSE06's gaps were on average 31% too narrow, and HISS's and DD-PBE0's 12 and 15% off (root mean squares). What follows is of the same method in oxides of In, Ga and Zn alone. We found no measured thermodynamic level or formation energy of this defect in an amorphous film, so those and their trends with composition are unchecked. In crystalline ZnO, r²SCAN makes H on an O site a shallow donor, as is observed. Five of hydrogen's harmonic wavenumbers in crystalline ZnO and In₂O₃ were 5.3% from measured ones in r²SCAN (root mean square, with the stretches' anharmonicity taken out), which just misses our bar of 5%. This defect's two were 8% low and 5% high. HSE06's gap of amorphous InGaZnO₄ is 21% under measured ones, and DD-PBE0's and HISS's are 8 to 9% over."], "members": [{"member": "Sn:Zn = 1:2, in cells of 154 atoms, cooled at 30 K/ps", "note": "Over 11 of 12 sites, with a standard error of about 0.13. At 3 of those 11 sites it rests on a form that is shallow in r²SCAN, with a filled level over the conduction edge or within 0.3 eV of it, and half or more of such forms ionised in a larger cell of an In–Ga–Zn oxide.", "r²SCAN": 4.41, "HSE06": 4.04, "DD-PBE0": 3.7, "HISS": 4.03, "HSE06, relaxed": 3.99}, {"member": "Al:Sn:Zn = 1:2:4, in cells of 165 atoms, cooled at 30 K/ps", "note": "Over 6 of 6 sites, with a standard error of about 0.25. At 1 of the film's sites the form at charge −1 lies over 1 eV above another trap that its search found, and such sites raise the mean. At 2 of those 6 sites it rests on a form that is shallow in r²SCAN, with a filled level over the conduction edge or within 0.3 eV of it, and half or more of such forms ionised in a larger cell of an In–Ga–Zn oxide.", "r²SCAN": 4.16, "HSE06": 3.76, "DD-PBE0": 3.37, "HISS": 3.74, "HSE06, relaxed": 3.7}, {"member": "Ga:Sn:Zn = 1:2:4, in cells of 165 atoms, cooled at 30 K/ps", "note": "Over 6 of 6 sites, with a standard error of about 0.16. At 1 of the film's sites the form at charge −1 lies over 1 eV above another trap that its search found, and such sites raise the mean. At 1 of those 6 sites it rests on a form that is shallow in r²SCAN, with a filled level over the conduction edge or within 0.3 eV of it, and half or more of such forms ionised in a larger cell of an In–Ga–Zn oxide.", "r²SCAN": 4.27, "HSE06": 3.86, "DD-PBE0": 3.48, "HISS": 3.73, "HSE06, relaxed": 3.82}], "agreement": {"margin": 0.35, "all methods": {"on_each_member's_sign": {"agree": 3, "disagree": 0}, "on_each_pair's_order": {"agree": 0, "disagree": 0, "too_close_to_tell": 3}}, "HSE06 against r²SCAN": {"on_each_member's_sign": {"agree": 3, "disagree": 0}, "on_each_pair's_order": {"agree": 0, "disagree": 0, "too_close_to_tell": 3}, "mean_difference": -0.393, "mean_absolute_difference_as_percent_of_the_mean_size": 9.2, "mean_absolute_difference_in_changes_between_members_as_percent_of_their_mean_size": null}, "DD-PBE0 against r²SCAN": {"on_each_member's_sign": {"agree": 3, "disagree": 0}, "on_each_pair's_order": {"agree": 0, "disagree": 0, "too_close_to_tell": 3}, "mean_difference": -0.763, "mean_absolute_difference_as_percent_of_the_mean_size": 17.8, "mean_absolute_difference_in_changes_between_members_as_percent_of_their_mean_size": null}, "HISS against r²SCAN": {"on_each_member's_sign": {"agree": 3, "disagree": 0}, "on_each_pair's_order": {"agree": 0, "disagree": 0, "too_close_to_tell": 3}, "mean_difference": -0.447, "mean_absolute_difference_as_percent_of_the_mean_size": 10.4, "mean_absolute_difference_in_changes_between_members_as_percent_of_their_mean_size": null}, "HSE06, relaxed against r²SCAN": {"on_each_member's_sign": {"agree": 3, "disagree": 0}, "on_each_pair's_order": {"agree": 0, "disagree": 0, "too_close_to_tell": 3}, "mean_difference": -0.443, "mean_absolute_difference_as_percent_of_the_mean_size": 10.4, "mean_absolute_difference_in_changes_between_members_as_percent_of_their_mean_size": null}}}, {"quantity": "the mean over sites of the trapped electrons' Kohn–Sham level, where it's the highest filled one, at charge −1, from the conduction edge, in eV", "methods_and_checks": ["Plane-wave PAW DFT, in periodic amorphous cells of 52 to 72 metal atoms that a learned potential quenched and r²SCAN relaxed. r²SCAN found the structures, and the hybrids are single points there. DD-PBE0 has 1/ε∞ of exact exchange, and HISS is a double range-separated hybrid. \"HSE06, relaxed\" is no single point, but has each structure converged again in HSE06. At each charge DFT relaxed starting structures about the site, and for a full shell that stayed there a learned potential proposed more. The lowest form at the site was taken, which needn't be the lowest in the cell. Where hops were searched, it then settled, step by step, into any lower minimum that it reaches with its electrons kept, either over less than 0.2 eV or, if that minimum is no hop away, by a way no higher than its lowest hop. Values are for the settled form unless they say otherwise. Only forms with the H on metal were searched, and a hydroxyl beside trapped electrons may lie lower, as one did by 1.1 eV in r²SCAN in a cell of amorphous SnO₂. Further electrons count as the defect's if a metal within 4.2 Å of the H has a good share of them, so their trap may be a new bond beside it. Some starts at −1 moved metals, an O or the H by 1 to 3 Å to make room for one, and how fast such a form arises is unknown. The learned potential followed up only the first round of those starts, and only where that gave a new or lower form. A formation energy has the Fermi level at the conduction edge, counts O from ½O₂ and H from ½H₂ at rest, and has Kumagai and Oba's correction for a charge's images. A level (q/q′) is the Fermi level at which those charges tie. Levels are counted from the same method's conduction edge in the perfect cell, with its atoms at rest, so a negative one is in the gap and a positive one in the band. A site that has no such form, as one that traps nothing, has no value. Two sites of a cell that give the same values, as where they lead to one form, count once. The methods share their sites, so they can agree on a difference that is only the sites' scatter, and the margin is only about one standard error of a difference. A random sample of defects was repeated, across some tens of amorphous oxides of In or Sn with various other cations. From each method's conduction edge, 136 levels lay on average 0.53 eV higher in r²SCAN than in the RPA with G₀W₀'s edge, and 0.38 higher in HSE06 (20 and 14% of G₀W₀'s gap). DD-PBE0's and HISS's differed from the RPA's by 2 and 4% of it (root mean squares), though their gaps are 19 and 23% wider. None of those was a one-electron level, or that of a hydroxyl's own search. Shallow forms may ionise in a larger cell. Nothing that this method gives for defects in this film has been checked against measurements. Against six measured amorphous oxides with Sn or Mg, HSE06's gaps were on average 31% too narrow, and HISS's and DD-PBE0's 12 and 15% off (root mean squares). What follows is of the same method in oxides of In, Ga and Zn alone. We found no measured thermodynamic level or formation energy of this defect in an amorphous film, so those and their trends with composition are unchecked. In crystalline ZnO, r²SCAN makes H on an O site a shallow donor, as is observed. Five of hydrogen's harmonic wavenumbers in crystalline ZnO and In₂O₃ were 5.3% from measured ones in r²SCAN (root mean square, with the stretches' anharmonicity taken out), which just misses our bar of 5%. This defect's two were 8% low and 5% high. HSE06's gap of amorphous InGaZnO₄ is 21% under measured ones, and DD-PBE0's and HISS's are 8 to 9% over."], "members": [{"member": "Sn:Zn = 1:2, in cells of 154 atoms, cooled at 30 K/ps", "note": "Over 11 of 12 sites, with a standard error of about 0.14. It leaves out any site whose level is buried in the valence band in one of these methods, and so may be too shallow. At 3 of those 11 sites it rests on a form that is shallow in r²SCAN, with a filled level over the conduction edge or within 0.3 eV of it, and half or more of such forms ionised in a larger cell of an In–Ga–Zn oxide.", "r²SCAN": -0.48, "HSE06": -1.18, "DD-PBE0": -2.0, "HISS": -1.78, "HSE06, relaxed": -1.23}, {"member": "Al:Sn:Zn = 1:2:4, in cells of 165 atoms, cooled at 30 K/ps", "note": "Over 6 of 6 sites, with a standard error of about 0.20. It leaves out any site whose level is buried in the valence band in one of these methods, and so may be too shallow. At 2 of those 6 sites it rests on a form that is shallow in r²SCAN, with a filled level over the conduction edge or within 0.3 eV of it, and half or more of such forms ionised in a larger cell of an In–Ga–Zn oxide.", "r²SCAN": -0.53, "HSE06": -1.2, "DD-PBE0": -2.15, "HISS": -1.77, "HSE06, relaxed": -1.26}, {"member": "Ga:Sn:Zn = 1:2:4, in cells of 165 atoms, cooled at 30 K/ps", "note": "Over 5 of 6 sites, with a standard error of about 0.19. It leaves out any site whose level is buried in the valence band in one of these methods, and so may be too shallow. At 1 of those 5 sites it rests on a form that is shallow in r²SCAN, with a filled level over the conduction edge or within 0.3 eV of it, and half or more of such forms ionised in a larger cell of an In–Ga–Zn oxide.", "r²SCAN": -0.54, "HSE06": -1.25, "DD-PBE0": -2.12, "HISS": -1.85, "HSE06, relaxed": -1.33}], "agreement": {"margin": 0.28, "all methods": {"on_each_member's_sign": {"agree": 3, "disagree": 0}, "on_each_pair's_order": {"agree": 0, "disagree": 0, "too_close_to_tell": 3}}, "HSE06 against r²SCAN": {"on_each_member's_sign": {"agree": 3, "disagree": 0}, "on_each_pair's_order": {"agree": 0, "disagree": 0, "too_close_to_tell": 3}, "mean_difference": -0.693, "mean_absolute_difference_as_percent_of_the_mean_size": 134.2, "mean_absolute_difference_in_changes_between_members_as_percent_of_their_mean_size": null}, "DD-PBE0 against r²SCAN": {"on_each_member's_sign": {"agree": 3, "disagree": 0}, "on_each_pair's_order": {"agree": 0, "disagree": 0, "too_close_to_tell": 3}, "mean_difference": -1.57, "mean_absolute_difference_as_percent_of_the_mean_size": 304.5, "mean_absolute_difference_in_changes_between_members_as_percent_of_their_mean_size": null}, "HISS against r²SCAN": {"on_each_member's_sign": {"agree": 3, "disagree": 0}, "on_each_pair's_order": {"agree": 0, "disagree": 0, "too_close_to_tell": 3}, "mean_difference": -1.28, "mean_absolute_difference_as_percent_of_the_mean_size": 248.4, "mean_absolute_difference_in_changes_between_members_as_percent_of_their_mean_size": null}, "HSE06, relaxed against r²SCAN": {"on_each_member's_sign": {"agree": 3, "disagree": 0}, "on_each_pair's_order": {"agree": 0, "disagree": 0, "too_close_to_tell": 3}, "mean_difference": -0.757, "mean_absolute_difference_as_percent_of_the_mean_size": 146.5, "mean_absolute_difference_in_changes_between_members_as_percent_of_their_mean_size": null}}}, {"quantity": "the mean over sites of the energy of filling the same site's vacancy from H₂, from charge 0 to +1, for each H and with electrons at the conduction edge, in eV", "methods_and_checks": ["Plane-wave PAW DFT, in periodic amorphous cells of 52 to 72 metal atoms that a learned potential quenched and r²SCAN relaxed. r²SCAN found the structures, and the hybrids are single points there. DD-PBE0 has 1/ε∞ of exact exchange, and HISS is a double range-separated hybrid. \"HSE06, relaxed\" is no single point, but has each structure converged again in HSE06. At each charge DFT relaxed starting structures about the site, and for a full shell that stayed there a learned potential proposed more. The lowest form at the site was taken, which needn't be the lowest in the cell. Where hops were searched, it then settled, step by step, into any lower minimum that it reaches with its electrons kept, either over less than 0.2 eV or, if that minimum is no hop away, by a way no higher than its lowest hop. Values are for the settled form unless they say otherwise. Only forms with the H on metal were searched, and a hydroxyl beside trapped electrons may lie lower, as one did by 1.1 eV in r²SCAN in a cell of amorphous SnO₂. Further electrons count as the defect's if a metal within 4.2 Å of the H has a good share of them, so their trap may be a new bond beside it. Some starts at −1 moved metals, an O or the H by 1 to 3 Å to make room for one, and how fast such a form arises is unknown. The learned potential followed up only the first round of those starts, and only where that gave a new or lower form. A formation energy has the Fermi level at the conduction edge, counts O from ½O₂ and H from ½H₂ at rest, and has Kumagai and Oba's correction for a charge's images. A level (q/q′) is the Fermi level at which those charges tie. Levels are counted from the same method's conduction edge in the perfect cell, with its atoms at rest, so a negative one is in the gap and a positive one in the band. A site that has no such form, as one that traps nothing, has no value. Two sites of a cell that give the same values, as where they lead to one form, count once. The methods share their sites, so they can agree on a difference that is only the sites' scatter, and the margin is only about one standard error of a difference. A random sample of defects was repeated, across some tens of amorphous oxides of In or Sn with various other cations. From each method's conduction edge, 136 levels lay on average 0.53 eV higher in r²SCAN than in the RPA with G₀W₀'s edge, and 0.38 higher in HSE06 (20 and 14% of G₀W₀'s gap). DD-PBE0's and HISS's differed from the RPA's by 2 and 4% of it (root mean squares), though their gaps are 19 and 23% wider. None of those was a one-electron level, or that of a hydroxyl's own search. Shallow forms may ionise in a larger cell. Nothing that this method gives for defects in this film has been checked against measurements. Against six measured amorphous oxides with Sn or Mg, HSE06's gaps were on average 31% too narrow, and HISS's and DD-PBE0's 12 and 15% off (root mean squares). What follows is of the same method in oxides of In, Ga and Zn alone. We found no measured thermodynamic level or formation energy of this defect in an amorphous film, so those and their trends with composition are unchecked. In crystalline ZnO, r²SCAN makes H on an O site a shallow donor, as is observed. Five of hydrogen's harmonic wavenumbers in crystalline ZnO and In₂O₃ were 5.3% from measured ones in r²SCAN (root mean square, with the stretches' anharmonicity taken out), which just misses our bar of 5%. This defect's two were 8% low and 5% high. HSE06's gap of amorphous InGaZnO₄ is 21% under measured ones, and DD-PBE0's and HISS's are 8 to 9% over."], "members": [{"member": "Sn:Zn = 1:2, in cells of 154 atoms, cooled at 30 K/ps", "note": "Over 11 of 12 sites, with a standard error of about 0.09.", "r²SCAN": -0.28, "HSE06": -0.04, "DD-PBE0": 0.31, "HISS": 0.16, "HSE06, relaxed": 0.01}, {"member": "Al:Sn:Zn = 1:2:4, in cells of 165 atoms, cooled at 30 K/ps", "note": "Over 5 of 6 sites, with a standard error of about 0.21.", "r²SCAN": -0.52, "HSE06": -0.24, "DD-PBE0": 0.18, "HISS": 0.02, "HSE06, relaxed": -0.2}, {"member": "Ga:Sn:Zn = 1:2:4, in cells of 165 atoms, cooled at 30 K/ps", "note": "Over 5 of 6 sites, with a standard error of about 0.14.", "r²SCAN": -0.62, "HSE06": -0.46, "DD-PBE0": -0.12, "HISS": -0.42, "HSE06, relaxed": -0.41}], "agreement": {"margin": 0.3, "all methods": {"on_each_member's_sign": {"agree": 0, "disagree": 0, "too_close_to_tell": 3}, "on_each_pair's_order": {"agree": 1, "disagree": 0, "too_close_to_tell": 2}}, "HSE06 against r²SCAN": {"on_each_member's_sign": {"agree": 1, "disagree": 0, "too_close_to_tell": 2}, "on_each_pair's_order": {"agree": 1, "disagree": 0, "too_close_to_tell": 2}, "mean_difference": 0.227, "mean_absolute_difference_as_percent_of_the_mean_size": 47.9, "mean_absolute_difference_in_changes_between_members_as_percent_of_their_mean_size": null}, "DD-PBE0 against r²SCAN": {"on_each_member's_sign": {"agree": 0, "disagree": 0, "too_close_to_tell": 3}, "on_each_pair's_order": {"agree": 1, "disagree": 0, "too_close_to_tell": 2}, "mean_difference": 0.597, "mean_absolute_difference_as_percent_of_the_mean_size": 126.1, "mean_absolute_difference_in_changes_between_members_as_percent_of_their_mean_size": null}, "HISS against r²SCAN": {"on_each_member's_sign": {"agree": 1, "disagree": 0, "too_close_to_tell": 2}, "on_each_pair's_order": {"agree": 1, "disagree": 0, "too_close_to_tell": 2}, "mean_difference": 0.393, "mean_absolute_difference_as_percent_of_the_mean_size": 83.1, "mean_absolute_difference_in_changes_between_members_as_percent_of_their_mean_size": null}, "HSE06, relaxed against r²SCAN": {"on_each_member's_sign": {"agree": 1, "disagree": 0, "too_close_to_tell": 2}, "on_each_pair's_order": {"agree": 1, "disagree": 0, "too_close_to_tell": 2}, "mean_difference": 0.273, "mean_absolute_difference_as_percent_of_the_mean_size": 57.7, "mean_absolute_difference_in_changes_between_members_as_percent_of_their_mean_size": null}}}, {"quantity": "the mean over sites of the energy of filling the same site's vacancy from H₂, from charge +2 to +1, for each H and with electrons at the conduction edge, in eV", "methods_and_checks": ["Plane-wave PAW DFT, in periodic amorphous cells of 52 to 72 metal atoms that a learned potential quenched and r²SCAN relaxed. r²SCAN found the structures, and the hybrids are single points there. DD-PBE0 has 1/ε∞ of exact exchange, and HISS is a double range-separated hybrid. \"HSE06, relaxed\" is no single point, but has each structure converged again in HSE06. At each charge DFT relaxed starting structures about the site, and for a full shell that stayed there a learned potential proposed more. The lowest form at the site was taken, which needn't be the lowest in the cell. Where hops were searched, it then settled, step by step, into any lower minimum that it reaches with its electrons kept, either over less than 0.2 eV or, if that minimum is no hop away, by a way no higher than its lowest hop. Values are for the settled form unless they say otherwise. Only forms with the H on metal were searched, and a hydroxyl beside trapped electrons may lie lower, as one did by 1.1 eV in r²SCAN in a cell of amorphous SnO₂. Further electrons count as the defect's if a metal within 4.2 Å of the H has a good share of them, so their trap may be a new bond beside it. Some starts at −1 moved metals, an O or the H by 1 to 3 Å to make room for one, and how fast such a form arises is unknown. The learned potential followed up only the first round of those starts, and only where that gave a new or lower form. A formation energy has the Fermi level at the conduction edge, counts O from ½O₂ and H from ½H₂ at rest, and has Kumagai and Oba's correction for a charge's images. A level (q/q′) is the Fermi level at which those charges tie. Levels are counted from the same method's conduction edge in the perfect cell, with its atoms at rest, so a negative one is in the gap and a positive one in the band. A site that has no such form, as one that traps nothing, has no value. Two sites of a cell that give the same values, as where they lead to one form, count once. The methods share their sites, so they can agree on a difference that is only the sites' scatter, and the margin is only about one standard error of a difference. A random sample of defects was repeated, across some tens of amorphous oxides of In or Sn with various other cations. From each method's conduction edge, 136 levels lay on average 0.53 eV higher in r²SCAN than in the RPA with G₀W₀'s edge, and 0.38 higher in HSE06 (20 and 14% of G₀W₀'s gap). DD-PBE0's and HISS's differed from the RPA's by 2 and 4% of it (root mean squares), though their gaps are 19 and 23% wider. None of those was a one-electron level, or that of a hydroxyl's own search. Shallow forms may ionise in a larger cell. Nothing that this method gives for defects in this film has been checked against measurements. Against six measured amorphous oxides with Sn or Mg, HSE06's gaps were on average 31% too narrow, and HISS's and DD-PBE0's 12 and 15% off (root mean squares). What follows is of the same method in oxides of In, Ga and Zn alone. We found no measured thermodynamic level or formation energy of this defect in an amorphous film, so those and their trends with composition are unchecked. In crystalline ZnO, r²SCAN makes H on an O site a shallow donor, as is observed. Five of hydrogen's harmonic wavenumbers in crystalline ZnO and In₂O₃ were 5.3% from measured ones in r²SCAN (root mean square, with the stretches' anharmonicity taken out), which just misses our bar of 5%. This defect's two were 8% low and 5% high. HSE06's gap of amorphous InGaZnO₄ is 21% under measured ones, and DD-PBE0's and HISS's are 8 to 9% over."], "members": [{"member": "Sn:Zn = 1:2, in cells of 154 atoms, cooled at 30 K/ps", "note": "Over 10 of 12 sites, with a standard error of about 0.14.", "r²SCAN": -0.51, "HSE06": -0.72, "DD-PBE0": -1.12, "HISS": -1.18, "HSE06, relaxed": -0.77}, {"member": "Al:Sn:Zn = 1:2:4, in cells of 165 atoms, cooled at 30 K/ps", "note": "Over 5 of 6 sites, with a standard error of about 0.13.", "r²SCAN": -0.43, "HSE06": -0.62, "DD-PBE0": -1.09, "HISS": -1.01, "HSE06, relaxed": -0.66}, {"member": "Ga:Sn:Zn = 1:2:4, in cells of 165 atoms, cooled at 30 K/ps", "note": "Over 4 of 6 sites, with a standard error of about 0.19.", "r²SCAN": -0.69, "HSE06": -0.89, "DD-PBE0": -1.32, "HISS": -1.36, "HSE06, relaxed": -0.92}], "agreement": {"margin": 0.26, "all methods": {"on_each_member's_sign": {"agree": 3, "disagree": 0}, "on_each_pair's_order": {"agree": 0, "disagree": 0, "too_close_to_tell": 3}}, "HSE06 against r²SCAN": {"on_each_member's_sign": {"agree": 3, "disagree": 0}, "on_each_pair's_order": {"agree": 0, "disagree": 0, "too_close_to_tell": 3}, "mean_difference": -0.2, "mean_absolute_difference_as_percent_of_the_mean_size": 36.8, "mean_absolute_difference_in_changes_between_members_as_percent_of_their_mean_size": null}, "DD-PBE0 against r²SCAN": {"on_each_member's_sign": {"agree": 3, "disagree": 0}, "on_each_pair's_order": {"agree": 0, "disagree": 0, "too_close_to_tell": 3}, "mean_difference": -0.633, "mean_absolute_difference_as_percent_of_the_mean_size": 116.6, "mean_absolute_difference_in_changes_between_members_as_percent_of_their_mean_size": null}, "HISS against r²SCAN": {"on_each_member's_sign": {"agree": 3, "disagree": 0}, "on_each_pair's_order": {"agree": 0, "disagree": 0, "too_close_to_tell": 3}, "mean_difference": -0.64, "mean_absolute_difference_as_percent_of_the_mean_size": 117.8, "mean_absolute_difference_in_changes_between_members_as_percent_of_their_mean_size": null}, "HSE06, relaxed against r²SCAN": {"on_each_member's_sign": {"agree": 3, "disagree": 0}, "on_each_pair's_order": {"agree": 0, "disagree": 0, "too_close_to_tell": 3}, "mean_difference": -0.24, "mean_absolute_difference_as_percent_of_the_mean_size": 44.2, "mean_absolute_difference_in_changes_between_members_as_percent_of_their_mean_size": null}}}, {"quantity": "the mean over sites of the barrier of the lowest hop found at charge +1 (from H on metal to a hydroxyl), in eV", "methods_and_checks": ["Plane-wave PAW DFT, in periodic amorphous cells of 52 to 72 metal atoms that a learned potential quenched and r²SCAN relaxed. r²SCAN found the structures, and the hybrids are single points there. DD-PBE0 has 1/ε∞ of exact exchange, and HISS is a double range-separated hybrid. \"HSE06, relaxed\" is no single point, but has each structure converged again in HSE06. At each charge DFT relaxed starting structures about the site, and for a full shell that stayed there a learned potential proposed more. The lowest form at the site was taken, which needn't be the lowest in the cell. Where hops were searched, it then settled, step by step, into any lower minimum that it reaches with its electrons kept, either over less than 0.2 eV or, if that minimum is no hop away, by a way no higher than its lowest hop. Values are for the settled form unless they say otherwise. Only forms with the H on metal were searched, and a hydroxyl beside trapped electrons may lie lower, as one did by 1.1 eV in r²SCAN in a cell of amorphous SnO₂. Further electrons count as the defect's if a metal within 4.2 Å of the H has a good share of them, so their trap may be a new bond beside it. Some starts at −1 moved metals, an O or the H by 1 to 3 Å to make room for one, and how fast such a form arises is unknown. The learned potential followed up only the first round of those starts, and only where that gave a new or lower form. A hop moves an O or H by over 1.5 Å to another site, or changes what an H is bonded to. It keeps any trapped electrons at every minimum and saddle on its way, and in r²SCAN has a barrier back of at least 0.15 eV. Its barrier is r²SCAN's highest saddle over the start, with no zero-point energy or correction for images. Where it has several, those within 0.1 eV of that one were tested too, and some lower ones, as where its prefactor is large. Its rate adds the waiting time over any of them that lengthens the wait by a quarter or more in some method. An untested one may still be the slowest. A rate is along that one way, and counts no time in any minimum but the start. A hop's end may fall further. A single hop may be undone, so these aren't the activation energies of diffusion. A hop is a site's lowest of its sort in r²SCAN, even where the defect would sooner ionise. A site has no value where none of that sort was converged, and may have none where its search suggests a lower one, so those that have one needn't be typical. Nor has it one in a method in which the hop is shallow, with a filled level at its start or a counted saddle over the conduction edge or within 0.3 eV of it. Two sites of a cell that give the same values, as where they lead to one form, count once. The methods share their sites, so they can agree on a difference that is only the sites' scatter, and the margin is only about one standard error of a difference. A random sample of defects was repeated, across some tens of amorphous oxides of In or Sn with various other cations. Against the RPA at the same structures, 227 barriers differed by 14% of their mean in r²SCAN, 8% in HSE06, 7% in DD-PBE0 and 18% in HISS (root mean squares). On average r²SCAN's were 7% lower, and HISS's 7% higher. The following tests are of the same methods in amorphous In–Ga–Zn oxides, and not in this film. Converged again in cells eight times as large, in r²SCAN at the lower cutoff, 61 barriers moved by 0.10 eV (root mean square; 12% of their mean), and most where the defect rearranges the film widely. Nine more had saddles whose filled level lay over r²SCAN's conduction edge or within 0.3 eV of it, and at least four of those ionised. Even with their electrons kept at the defect, the nine fell by 25% on average (17% in HSE06 at those structures), and two by over 75%. Nothing that this method gives for defects in this film has been checked against measurements. Against six measured amorphous oxides with Sn or Mg, HSE06's gaps were on average 31% too narrow, and HISS's and DD-PBE0's 12 and 15% off (root mean squares). What follows is of the same method in oxides of In, Ga and Zn alone. We found no measured barrier or rate that is known to be this defect's, so these values are unchecked. Models of films' anneals and transistors' drift that were built on like calculations have missed their tests against measurements."], "members": [{"member": "Sn:Zn = 1:2, in cells of 154 atoms, cooled at 30 K/ps", "note": "Over 12 of 12 sites, with a standard error of about 0.06.", "r²SCAN": 0.96, "HSE06": 1.0, "DD-PBE0": 1.03, "HISS": 1.22, "HSE06, relaxed": 1.01}, {"member": "Al:Sn:Zn = 1:2:4, in cells of 165 atoms, cooled at 30 K/ps", "note": "Over 6 of 6 sites, with a standard error of about 0.15.", "r²SCAN": 1.23, "HSE06": 1.27, "DD-PBE0": 1.32, "HISS": 1.46, "HSE06, relaxed": 1.26}, {"member": "Ga:Sn:Zn = 1:2:4, in cells of 165 atoms, cooled at 30 K/ps", "note": "Over 6 of 6 sites, with a standard error of about 0.28.", "r²SCAN": 1.35, "HSE06": 1.41, "DD-PBE0": 1.44, "HISS": 1.6, "HSE06, relaxed": 1.4}], "agreement": {"margin": 0.4, "all methods": {"on_each_member's_sign": {"agree": 3, "disagree": 0}, "on_each_pair's_order": {"agree": 0, "disagree": 0, "too_close_to_tell": 3}}, "HSE06 against r²SCAN": {"on_each_member's_sign": {"agree": 3, "disagree": 0}, "on_each_pair's_order": {"agree": 0, "disagree": 0, "too_close_to_tell": 3}, "mean_difference": 0.0467, "mean_absolute_difference_as_percent_of_the_mean_size": 4.0, "mean_absolute_difference_in_changes_between_members_as_percent_of_their_mean_size": null}, "DD-PBE0 against r²SCAN": {"on_each_member's_sign": {"agree": 3, "disagree": 0}, "on_each_pair's_order": {"agree": 0, "disagree": 0, "too_close_to_tell": 3}, "mean_difference": 0.0833, "mean_absolute_difference_as_percent_of_the_mean_size": 7.1, "mean_absolute_difference_in_changes_between_members_as_percent_of_their_mean_size": null}, "HISS against r²SCAN": {"on_each_member's_sign": {"agree": 3, "disagree": 0}, "on_each_pair's_order": {"agree": 0, "disagree": 0, "too_close_to_tell": 3}, "mean_difference": 0.247, "mean_absolute_difference_as_percent_of_the_mean_size": 20.9, "mean_absolute_difference_in_changes_between_members_as_percent_of_their_mean_size": null}, "HSE06, relaxed against r²SCAN": {"on_each_member's_sign": {"agree": 3, "disagree": 0}, "on_each_pair's_order": {"agree": 0, "disagree": 0, "too_close_to_tell": 3}, "mean_difference": 0.0433, "mean_absolute_difference_as_percent_of_the_mean_size": 3.7, "mean_absolute_difference_in_changes_between_members_as_percent_of_their_mean_size": null}}}, {"quantity": "the mean over sites of log10 of the rate per second of the lowest hop found at charge +1 (from H on metal to a hydroxyl), at 400 °C", "methods_and_checks": ["Plane-wave PAW DFT, in periodic amorphous cells of 52 to 72 metal atoms that a learned potential quenched and r²SCAN relaxed. r²SCAN found the structures, and the hybrids are single points there. DD-PBE0 has 1/ε∞ of exact exchange, and HISS is a double range-separated hybrid. \"HSE06, relaxed\" is no single point, but has each structure converged again in HSE06. At each charge DFT relaxed starting structures about the site, and for a full shell that stayed there a learned potential proposed more. The lowest form at the site was taken, which needn't be the lowest in the cell. Where hops were searched, it then settled, step by step, into any lower minimum that it reaches with its electrons kept, either over less than 0.2 eV or, if that minimum is no hop away, by a way no higher than its lowest hop. Values are for the settled form unless they say otherwise. Only forms with the H on metal were searched, and a hydroxyl beside trapped electrons may lie lower, as one did by 1.1 eV in r²SCAN in a cell of amorphous SnO₂. Further electrons count as the defect's if a metal within 4.2 Å of the H has a good share of them, so their trap may be a new bond beside it. Some starts at −1 moved metals, an O or the H by 1 to 3 Å to make room for one, and how fast such a form arises is unknown. The learned potential followed up only the first round of those starts, and only where that gave a new or lower form. A hop moves an O or H by over 1.5 Å to another site, or changes what an H is bonded to. It keeps any trapped electrons at every minimum and saddle on its way, and in r²SCAN has a barrier back of at least 0.15 eV. Its barrier is r²SCAN's highest saddle over the start, with no zero-point energy or correction for images. Where it has several, those within 0.1 eV of that one were tested too, and some lower ones, as where its prefactor is large. Its rate adds the waiting time over any of them that lengthens the wait by a quarter or more in some method. An untested one may still be the slowest. A rate is along that one way, and counts no time in any minimum but the start. A hop's end may fall further. A single hop may be undone, so these aren't the activation energies of diffusion. A hop is a site's lowest of its sort in r²SCAN, even where the defect would sooner ionise. A site has no value where none of that sort was converged, and may have none where its search suggests a lower one, so those that have one needn't be typical. Nor has it one in a method in which the hop is shallow, with a filled level at its start or a counted saddle over the conduction edge or within 0.3 eV of it. Rates are from harmonic transition-state theory with quantum modes and no thermal expansion, times Skodje and Truhlar's tunnelling factor for a parabolic barrier. A prefactor is one saddle's rate divided by exp(−barrier/kT), so it includes the zero-point energy, which the barrier leaves out. Every method's rate has r²SCAN's prefactor, in which any other mode within 15 cm⁻¹ of zero counts as 15. Two sites of a cell that give the same values, as where they lead to one form, count once. The methods share their sites, so they can agree on a difference that is only the sites' scatter, and the margin is only about one standard error of a difference. A random sample of defects was repeated, across some tens of amorphous oxides of In or Sn with various other cations. Against the RPA at the same structures, 227 barriers differed by 14% of their mean in r²SCAN, 8% in HSE06, 7% in DD-PBE0 and 18% in HISS (root mean squares). On average r²SCAN's were 7% lower, and HISS's 7% higher. The following tests are of the same methods in amorphous In–Ga–Zn oxides, and not in this film. Converged again in cells eight times as large, in r²SCAN at the lower cutoff, 61 barriers moved by 0.10 eV (root mean square; 12% of their mean), and most where the defect rearranges the film widely. Nine more had saddles whose filled level lay over r²SCAN's conduction edge or within 0.3 eV of it, and at least four of those ionised. Even with their electrons kept at the defect, the nine fell by 25% on average (17% in HSE06 at those structures), and two by over 75%. Nothing that this method gives for defects in this film has been checked against measurements. Against six measured amorphous oxides with Sn or Mg, HSE06's gaps were on average 31% too narrow, and HISS's and DD-PBE0's 12 and 15% off (root mean squares). What follows is of the same method in oxides of In, Ga and Zn alone. We found no measured barrier or rate that is known to be this defect's, so these values are unchecked. Models of films' anneals and transistors' drift that were built on like calculations have missed their tests against measurements."], "members": [{"member": "Sn:Zn = 1:2, in cells of 154 atoms, cooled at 30 K/ps", "note": "Over 12 of 12 sites, with a standard error of about 0.44.", "r²SCAN": 6.7, "HSE06": 6.4, "DD-PBE0": 6.2, "HISS": 4.8, "HSE06, relaxed": 6.3}, {"member": "Al:Sn:Zn = 1:2:4, in cells of 165 atoms, cooled at 30 K/ps", "note": "Over 6 of 6 sites, with a standard error of about 0.99.", "r²SCAN": 5.2, "HSE06": 4.9, "DD-PBE0": 4.5, "HISS": 3.4, "HSE06, relaxed": 4.9}, {"member": "Ga:Sn:Zn = 1:2:4, in cells of 165 atoms, cooled at 30 K/ps", "note": "Over 6 of 6 sites, with a standard error of about 2.07.", "r²SCAN": 4.0, "HSE06": 3.5, "DD-PBE0": 3.2, "HISS": 2.1, "HSE06, relaxed": 3.5}], "agreement": {"margin": 2.92, "all methods": {"on_each_member's_sign": {"agree": 2, "disagree": 0, "too_close_to_tell": 1}, "on_each_pair's_order": {"agree": 0, "disagree": 0, "too_close_to_tell": 3}}, "HSE06 against r²SCAN": {"on_each_member's_sign": {"agree": 3, "disagree": 0}, "on_each_pair's_order": {"agree": 0, "disagree": 0, "too_close_to_tell": 3}, "mean_difference": -0.367, "mean_absolute_difference_as_percent_of_the_mean_size": 6.9, "mean_absolute_difference_in_changes_between_members_as_percent_of_their_mean_size": null}, "DD-PBE0 against r²SCAN": {"on_each_member's_sign": {"agree": 3, "disagree": 0}, "on_each_pair's_order": {"agree": 0, "disagree": 0, "too_close_to_tell": 3}, "mean_difference": -0.667, "mean_absolute_difference_as_percent_of_the_mean_size": 12.6, "mean_absolute_difference_in_changes_between_members_as_percent_of_their_mean_size": null}, "HISS against r²SCAN": {"on_each_member's_sign": {"agree": 2, "disagree": 0, "too_close_to_tell": 1}, "on_each_pair's_order": {"agree": 0, "disagree": 0, "too_close_to_tell": 3}, "mean_difference": -1.87, "mean_absolute_difference_as_percent_of_the_mean_size": 35.2, "mean_absolute_difference_in_changes_between_members_as_percent_of_their_mean_size": null}, "HSE06, relaxed against r²SCAN": {"on_each_member's_sign": {"agree": 3, "disagree": 0}, "on_each_pair's_order": {"agree": 0, "disagree": 0, "too_close_to_tell": 3}, "mean_difference": -0.4, "mean_absolute_difference_as_percent_of_the_mean_size": 7.5, "mean_absolute_difference_in_changes_between_members_as_percent_of_their_mean_size": null}}}, {"quantity": "the mean over sites of the barrier of the lowest hop found at charge +1 (H moves among the metals), in eV", "methods_and_checks": ["Plane-wave PAW DFT, in periodic amorphous cells of 52 to 72 metal atoms that a learned potential quenched and r²SCAN relaxed. r²SCAN found the structures, and the hybrids are single points there. DD-PBE0 has 1/ε∞ of exact exchange, and HISS is a double range-separated hybrid. \"HSE06, relaxed\" is no single point, but has each structure converged again in HSE06. At each charge DFT relaxed starting structures about the site, and for a full shell that stayed there a learned potential proposed more. The lowest form at the site was taken, which needn't be the lowest in the cell. Where hops were searched, it then settled, step by step, into any lower minimum that it reaches with its electrons kept, either over less than 0.2 eV or, if that minimum is no hop away, by a way no higher than its lowest hop. Values are for the settled form unless they say otherwise. Only forms with the H on metal were searched, and a hydroxyl beside trapped electrons may lie lower, as one did by 1.1 eV in r²SCAN in a cell of amorphous SnO₂. Further electrons count as the defect's if a metal within 4.2 Å of the H has a good share of them, so their trap may be a new bond beside it. Some starts at −1 moved metals, an O or the H by 1 to 3 Å to make room for one, and how fast such a form arises is unknown. The learned potential followed up only the first round of those starts, and only where that gave a new or lower form. A hop moves an O or H by over 1.5 Å to another site, or changes what an H is bonded to. It keeps any trapped electrons at every minimum and saddle on its way, and in r²SCAN has a barrier back of at least 0.15 eV. Its barrier is r²SCAN's highest saddle over the start, with no zero-point energy or correction for images. Where it has several, those within 0.1 eV of that one were tested too, and some lower ones, as where its prefactor is large. Its rate adds the waiting time over any of them that lengthens the wait by a quarter or more in some method. An untested one may still be the slowest. A rate is along that one way, and counts no time in any minimum but the start. A hop's end may fall further. A single hop may be undone, so these aren't the activation energies of diffusion. A hop is a site's lowest of its sort in r²SCAN, even where the defect would sooner ionise. A site has no value where none of that sort was converged, and may have none where its search suggests a lower one, so those that have one needn't be typical. Nor has it one in a method in which the hop is shallow, with a filled level at its start or a counted saddle over the conduction edge or within 0.3 eV of it. Two sites of a cell that give the same values, as where they lead to one form, count once. The methods share their sites, so they can agree on a difference that is only the sites' scatter, and the margin is only about one standard error of a difference. A random sample of defects was repeated, across some tens of amorphous oxides of In or Sn with various other cations. Against the RPA at the same structures, 227 barriers differed by 14% of their mean in r²SCAN, 8% in HSE06, 7% in DD-PBE0 and 18% in HISS (root mean squares). On average r²SCAN's were 7% lower, and HISS's 7% higher. The following tests are of the same methods in amorphous In–Ga–Zn oxides, and not in this film. Converged again in cells eight times as large, in r²SCAN at the lower cutoff, 61 barriers moved by 0.10 eV (root mean square; 12% of their mean), and most where the defect rearranges the film widely. Nine more had saddles whose filled level lay over r²SCAN's conduction edge or within 0.3 eV of it, and at least four of those ionised. Even with their electrons kept at the defect, the nine fell by 25% on average (17% in HSE06 at those structures), and two by over 75%. Nothing that this method gives for defects in this film has been checked against measurements. Against six measured amorphous oxides with Sn or Mg, HSE06's gaps were on average 31% too narrow, and HISS's and DD-PBE0's 12 and 15% off (root mean squares). What follows is of the same method in oxides of In, Ga and Zn alone. We found no measured barrier or rate that is known to be this defect's, so these values are unchecked. Models of films' anneals and transistors' drift that were built on like calculations have missed their tests against measurements."], "members": [{"member": "Sn:Zn = 1:2, in cells of 154 atoms, cooled at 30 K/ps", "note": "Over 7 of 12 sites, with a standard error of about 0.23.", "r²SCAN": 1.72, "HSE06": 1.77, "DD-PBE0": 1.78, "HISS": 1.88, "HSE06, relaxed": 1.77}, {"member": "Al:Sn:Zn = 1:2:4, in cells of 165 atoms, cooled at 30 K/ps", "note": "Over 5 of 6 sites, with a standard error of about 0.30.", "r²SCAN": 1.62, "HSE06": 1.61, "DD-PBE0": 1.61, "HISS": 1.6, "HSE06, relaxed": 1.61}, {"member": "Ga:Sn:Zn = 1:2:4, in cells of 165 atoms, cooled at 30 K/ps", "note": "Over 6 of 6 sites, with a standard error of about 0.35.", "r²SCAN": 1.49, "HSE06": 1.55, "DD-PBE0": 1.56, "HISS": 1.64, "HSE06, relaxed": 1.54}], "agreement": {"margin": 0.49, "all methods": {"on_each_member's_sign": {"agree": 3, "disagree": 0}, "on_each_pair's_order": {"agree": 0, "disagree": 0, "too_close_to_tell": 3}}, "HSE06 against r²SCAN": {"on_each_member's_sign": {"agree": 3, "disagree": 0}, "on_each_pair's_order": {"agree": 0, "disagree": 0, "too_close_to_tell": 3}, "mean_difference": 0.0333, "mean_absolute_difference_as_percent_of_the_mean_size": 2.5, "mean_absolute_difference_in_changes_between_members_as_percent_of_their_mean_size": null}, "DD-PBE0 against r²SCAN": {"on_each_member's_sign": {"agree": 3, "disagree": 0}, "on_each_pair's_order": {"agree": 0, "disagree": 0, "too_close_to_tell": 3}, "mean_difference": 0.04, "mean_absolute_difference_as_percent_of_the_mean_size": 2.9, "mean_absolute_difference_in_changes_between_members_as_percent_of_their_mean_size": null}, "HISS against r²SCAN": {"on_each_member's_sign": {"agree": 3, "disagree": 0}, "on_each_pair's_order": {"agree": 0, "disagree": 0, "too_close_to_tell": 3}, "mean_difference": 0.0967, "mean_absolute_difference_as_percent_of_the_mean_size": 6.8, "mean_absolute_difference_in_changes_between_members_as_percent_of_their_mean_size": null}, "HSE06, relaxed against r²SCAN": {"on_each_member's_sign": {"agree": 3, "disagree": 0}, "on_each_pair's_order": {"agree": 0, "disagree": 0, "too_close_to_tell": 3}, "mean_difference": 0.03, "mean_absolute_difference_as_percent_of_the_mean_size": 2.3, "mean_absolute_difference_in_changes_between_members_as_percent_of_their_mean_size": null}}}, {"quantity": "the mean over sites of log10 of the rate per second of the lowest hop found at charge +1 (H moves among the metals), at 400 °C", "methods_and_checks": ["Plane-wave PAW DFT, in periodic amorphous cells of 52 to 72 metal atoms that a learned potential quenched and r²SCAN relaxed. r²SCAN found the structures, and the hybrids are single points there. DD-PBE0 has 1/ε∞ of exact exchange, and HISS is a double range-separated hybrid. \"HSE06, relaxed\" is no single point, but has each structure converged again in HSE06. At each charge DFT relaxed starting structures about the site, and for a full shell that stayed there a learned potential proposed more. The lowest form at the site was taken, which needn't be the lowest in the cell. Where hops were searched, it then settled, step by step, into any lower minimum that it reaches with its electrons kept, either over less than 0.2 eV or, if that minimum is no hop away, by a way no higher than its lowest hop. Values are for the settled form unless they say otherwise. Only forms with the H on metal were searched, and a hydroxyl beside trapped electrons may lie lower, as one did by 1.1 eV in r²SCAN in a cell of amorphous SnO₂. Further electrons count as the defect's if a metal within 4.2 Å of the H has a good share of them, so their trap may be a new bond beside it. Some starts at −1 moved metals, an O or the H by 1 to 3 Å to make room for one, and how fast such a form arises is unknown. The learned potential followed up only the first round of those starts, and only where that gave a new or lower form. A hop moves an O or H by over 1.5 Å to another site, or changes what an H is bonded to. It keeps any trapped electrons at every minimum and saddle on its way, and in r²SCAN has a barrier back of at least 0.15 eV. Its barrier is r²SCAN's highest saddle over the start, with no zero-point energy or correction for images. Where it has several, those within 0.1 eV of that one were tested too, and some lower ones, as where its prefactor is large. Its rate adds the waiting time over any of them that lengthens the wait by a quarter or more in some method. An untested one may still be the slowest. A rate is along that one way, and counts no time in any minimum but the start. A hop's end may fall further. A single hop may be undone, so these aren't the activation energies of diffusion. A hop is a site's lowest of its sort in r²SCAN, even where the defect would sooner ionise. A site has no value where none of that sort was converged, and may have none where its search suggests a lower one, so those that have one needn't be typical. Nor has it one in a method in which the hop is shallow, with a filled level at its start or a counted saddle over the conduction edge or within 0.3 eV of it. Rates are from harmonic transition-state theory with quantum modes and no thermal expansion, times Skodje and Truhlar's tunnelling factor for a parabolic barrier. A prefactor is one saddle's rate divided by exp(−barrier/kT), so it includes the zero-point energy, which the barrier leaves out. Every method's rate has r²SCAN's prefactor, in which any other mode within 15 cm⁻¹ of zero counts as 15. Two sites of a cell that give the same values, as where they lead to one form, count once. The methods share their sites, so they can agree on a difference that is only the sites' scatter, and the margin is only about one standard error of a difference. A random sample of defects was repeated, across some tens of amorphous oxides of In or Sn with various other cations. Against the RPA at the same structures, 227 barriers differed by 14% of their mean in r²SCAN, 8% in HSE06, 7% in DD-PBE0 and 18% in HISS (root mean squares). On average r²SCAN's were 7% lower, and HISS's 7% higher. The following tests are of the same methods in amorphous In–Ga–Zn oxides, and not in this film. Converged again in cells eight times as large, in r²SCAN at the lower cutoff, 61 barriers moved by 0.10 eV (root mean square; 12% of their mean), and most where the defect rearranges the film widely. Nine more had saddles whose filled level lay over r²SCAN's conduction edge or within 0.3 eV of it, and at least four of those ionised. Even with their electrons kept at the defect, the nine fell by 25% on average (17% in HSE06 at those structures), and two by over 75%. Nothing that this method gives for defects in this film has been checked against measurements. Against six measured amorphous oxides with Sn or Mg, HSE06's gaps were on average 31% too narrow, and HISS's and DD-PBE0's 12 and 15% off (root mean squares). What follows is of the same method in oxides of In, Ga and Zn alone. We found no measured barrier or rate that is known to be this defect's, so these values are unchecked. Models of films' anneals and transistors' drift that were built on like calculations have missed their tests against measurements."], "members": [{"member": "Sn:Zn = 1:2, in cells of 154 atoms, cooled at 30 K/ps", "note": "Over 7 of 12 sites, with a standard error of about 1.66.", "r²SCAN": 0.5, "HSE06": 0.2, "DD-PBE0": 0.1, "HISS": -0.7, "HSE06, relaxed": 0.2}, {"member": "Al:Sn:Zn = 1:2:4, in cells of 165 atoms, cooled at 30 K/ps", "note": "Over 5 of 6 sites, with a standard error of about 2.12.", "r²SCAN": 0.7, "HSE06": 0.8, "DD-PBE0": 0.8, "HISS": 0.9, "HSE06, relaxed": 0.8}, {"member": "Ga:Sn:Zn = 1:2:4, in cells of 165 atoms, cooled at 30 K/ps", "note": "Over 6 of 6 sites, with a standard error of about 2.53.", "r²SCAN": 2.2, "HSE06": 1.7, "DD-PBE0": 1.6, "HISS": 1.0, "HSE06, relaxed": 1.8}], "agreement": {"margin": 3.58, "all methods": {"on_each_member's_sign": {"agree": 0, "disagree": 0, "too_close_to_tell": 3}, "on_each_pair's_order": {"agree": 0, "disagree": 0, "too_close_to_tell": 3}}, "HSE06 against r²SCAN": {"on_each_member's_sign": {"agree": 0, "disagree": 0, "too_close_to_tell": 3}, "on_each_pair's_order": {"agree": 0, "disagree": 0, "too_close_to_tell": 3}, "mean_difference": -0.233, "mean_absolute_difference_as_percent_of_the_mean_size": null, "mean_absolute_difference_in_changes_between_members_as_percent_of_their_mean_size": null}, "DD-PBE0 against r²SCAN": {"on_each_member's_sign": {"agree": 0, "disagree": 0, "too_close_to_tell": 3}, "on_each_pair's_order": {"agree": 0, "disagree": 0, "too_close_to_tell": 3}, "mean_difference": -0.3, "mean_absolute_difference_as_percent_of_the_mean_size": null, "mean_absolute_difference_in_changes_between_members_as_percent_of_their_mean_size": null}, "HISS against r²SCAN": {"on_each_member's_sign": {"agree": 0, "disagree": 0, "too_close_to_tell": 3}, "on_each_pair's_order": {"agree": 0, "disagree": 0, "too_close_to_tell": 3}, "mean_difference": -0.733, "mean_absolute_difference_as_percent_of_the_mean_size": null, "mean_absolute_difference_in_changes_between_members_as_percent_of_their_mean_size": null}, "HSE06, relaxed against r²SCAN": {"on_each_member's_sign": {"agree": 0, "disagree": 0, "too_close_to_tell": 3}, "on_each_pair's_order": {"agree": 0, "disagree": 0, "too_close_to_tell": 3}, "mean_difference": -0.2, "mean_absolute_difference_as_percent_of_the_mean_size": null, "mean_absolute_difference_in_changes_between_members_as_percent_of_their_mean_size": null}}}]}